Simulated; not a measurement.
{"formula": "CrP2O6", "space_group": "C2/c", "property": "magnetic ground state among collinear orders", "method": {"name": "r²SCAN+U (U = 1 eV on Cr)", "program": "dft", "known_error": "On oxides and halides with a U in our tests, it told rightly whether a magnet has a net moment or is an antiferromagnet in 158 of 184, missed measured ordered moments by 0.3 μB on average, and gave an order to 10 of 11 that really have none. Its competing phases and elements may have used any of our builds. Put on one zero, their energies agreed within 0.13 meV per atom in nine of ten, but about one magnetic run in fifty ended in another state."}, "notes": ["The moments are spins alone, and a site's is that within a sphere whose radius is about 0.4 of its atom's shortest bond.", "A label such as Cr1 counts that element's sites, in the structure's order.", "In our tests on oxides, the gap in r²SCAN with a U missed measured ones by 0.5 eV on average, and was about as often too wide as too narrow."], "caution": "Some of these results are doubtful; see the notes after them.", "values": {"magnetic_order": "ferrimagnetic", "kind_of_order_is_decided_in_this_method": true, "net_moment_μB_per_formula_unit": 0.0, "site_moments_μB": {"Cr1": 3.11, "Cr2": -3.1}, "list_of_orders": [{"order": "the ground state's order (spins opposed in all of the Cr1–Cr2 pairs at 3.38 Å, none of the Cr2–Cr2 pairs at 5.01 Å and none of the Cr1–Cr1 pairs at 5.93 Å)", "energy_meV_per_magnetic_atom": -13.2}, {"order": "spins opposed in all of the Cr1–Cr2 pairs at 3.38 Å, all of the Cr2–Cr2 pairs at 5.01 Å and none of the Cr1–Cr1 pairs at 5.93 Å", "energy_meV_per_magnetic_atom": -12.8}, {"order": "spins opposed in half of the Cr1–Cr2 pairs at 3.38 Å, none of the Cr2–Cr2 pairs at 5.01 Å and all of the Cr1–Cr1 pairs at 5.93 Å", "energy_meV_per_magnetic_atom": -6.7}, {"order": "parallel spins", "energy_meV_per_magnetic_atom": 0}]}, "structure": {"cell": {"a": 13.12, "b": 8.218, "c": 9.887, "beta": 120.24}, "sites": [["Cr", "4c", 0.25, 0.25, 0], ["Cr", "4e", 0, 0.5541, 0.25], ["P", "8f", 0.0102, 0.2391, 0.4777], ["P", "8f", 0.1855, 0.0023, 0.1933], ["O", "8f", 0.0334, 0.2636, 0.9094], ["O", "8f", 0.037, 0.3819, 0.4108], ["O", "8f", 0.0816, 0.1257, 0.1624], ["O", "8f", 0.1252, 0.1276, 0.5546], ["O", "8f", 0.2236, 0.4127, 0.8301], ["O", "8f", 0.226, 0.0718, 0.8478]], "relaxed_in": "r²SCAN+U (U = 1 eV on Cr)", "starting_structure": "a calculated one from the Materials Project"}, "ground_state": {"method": "r²SCAN+U", "program": "dft", "energy_above_hull_meV_per_atom": 50}, "notes_on_the_results": {"notes": ["By their coarse meshes of k-points, the list's energies can be several meV off.", "Its opposed Cr moments are equal, as in an antiferromagnet, and it counts as ferrimagnetic only because no symmetry relates their sites. Spins are opposed in all of the Cr1–Cr2 pairs at 3.36 Å.", "This is the lowest state found from nine collinear starts. The list's distances and energies, per Cr, are from rougher runs with fewer k-points, on the structure relaxed from parallel spins. With the two compared states relaxed and with the full k-points, this state lies 14.3 meV per Cr below parallel spins. The list leaves out further states, from −6.5 up.", "The electrons with a U may settle in several states, and this is the lowest that a search found in this cell."]}}